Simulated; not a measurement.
{"formula": "Tl2Cu2NpS4", "space_group": "C2/m", "property": "phonon spectrum", "method": {"name": "harmonic phonons by finite displacements in r²SCAN", "program": "The DFT code for the forces and phonopy 4.13 for the interpolation, with our own scripts for the force constants and sums", "known_error": "In our tests of r²SCAN on magnetic insulators, mostly with a U, the highest optical frequency at Γ, without any longitudinal shift, was typically 1% from the measured one and at worst 35% (17 crystals), and the entropy, which lacks the spins' part, up to 22% too low (4)."}, "notes": ["The force constants are from frozen waves at 6 distinct wavevectors, on a superlattice that is at least 7 Å across.", "The LO–TO splitting is from Born charges and ε∞ found by perturbation theory with PBEsol+U, on the crystal as relaxed in PBEsol+U, with a U of 4 eV on Np, so the longitudinal modes and the highest frequency are less sure than the rest.", "On a superlattice under 10 Å across the displacements may be off by 5% or more, since it has few of the long waves on which they rest.", "The sums over the modes are given whether or not the crystal survives to each temperature, and leave out anharmonicity, thermal expansion and the spins' part.", "An instability between the calculated wavevectors could be missed, as could a weak one to a uniform strain.", "The Debye temperature is that of a Debye spectrum with the same mean frequency, and can lie far from the usual one, which rests on the sound waves.", "The dispersion's lines are in the reciprocal axes of the conventional cell, and run from Γ up to the wave that doubles the primitive cell. A point with * is interpolated, which is least sure for the lowest branches, and can make a real mode imaginary. At ζ = 0 the longitudinal modes have their shift for that direction. On a superlattice under 10 Å across, a low mode with * can be off by half or more, as one was in our test of HfVGe.", "Wavevectors q are in the reciprocal axes of the conventional cell.", "The vibrations are calculated without spin–orbit coupling, which can shift them with such heavy atoms.", "We haven't tested the vibrations of any compound of Np, Pu, Am or Cm against measurement.", "The remaining notes are on the crystal's structure and ground state.", "A partly filled 5f shell has several states in r²SCAN, and a calculation can end in one that is up to 0.1 eV per atom above the lowest, with another gap and another ranking of the magnetic orders.", "The ground state's moments on neptunium are the spins alone, without the orbital moments that spin–orbit coupling brings. The real moments on neptunium, and their order, may be quite different, or they may vanish.", "r²SCAN puts the filled 5f levels of neptunium too high and the empty ones too low, so the real gap may be much wider than r²SCAN's.", "r²SCAN can choose the wrong magnetic order, or give one to a crystal that really has none."], "caution": "The crystal's structure or ground state is in some doubt; see the notes after the results.", "values": {"has_imaginary_modes": false, "highest_frequency_cm-1": 301, "optical_frequencies_at_gamma_cm-1": [27, 36, 36, 39, 52, 60, 76, 83, 84, 88, 116, 128, 185, 208, 212, 212, 213, 216, 221, 223, 247, 275, 276, 301], "frequencies_at_zone_boundary_cm-1": {"q = (0, 0, 1/2)": [16, 26, 26, 28, 32, 37, 50, 63, 63, 77, 84, 89, 89, 117, 129, 186, 204, 212, 213, 215, 218, 220, 233, 266, 275, 280, 301], "q = (1, 0, 0)": [23, 29, 31, 33, 37, 44, 46, 60, 68, 72, 86, 95, 100, 104, 124, 186, 202, 210, 213, 221, 224, 226, 247, 257, 267, 289, 295], "q = (1, 0, 1/2)": [25, 28, 29, 32, 35, 44, 49, 58, 65, 71, 78, 95, 101, 102, 122, 183, 196, 210, 213, 223, 225, 235, 237, 241, 267, 294, 298], "q = (1/2, 1/2, 0)": [28, 35, 35, 43, 48, 48, 65, 72, 74, 84, 101, 105, 108, 116, 124, 207, 216, 216, 217, 225, 226, 247, 249, 254, 266, 271, 289], "q = (1/2, 1/2, 1/2)": [28, 33, 37, 41, 47, 51, 66, 71, 76, 84, 101, 105, 109, 116, 124, 205, 213, 214, 216, 226, 231, 247, 251, 255, 265, 270, 289]}, "dispersion_cm-1": {"(ζ, 0, 0)": {"ζ = 0": [0, 0, 0, 27, 36, 39, 41, 52, 66, 80, 83, 84, 88, 116, 130, 185, 208, 212, 213, 216, 221, 223, 231, 255, 276, 290, 301], "ζ = 1/2*": [17, 19, 28, 33, 37, 39, 44, 58, 65, 74, 78, 91, 93, 116, 126, 185, 205, 211, 214, 221, 221, 226, 236, 255, 274, 289, 299], "ζ = 1": [23, 29, 31, 33, 37, 44, 46, 60, 68, 72, 86, 95, 100, 104, 124, 186, 202, 210, 213, 221, 224, 226, 247, 257, 267, 289, 295]}, "(0, ζ, 0)": {"ζ = 0": [0, 0, 0, 27, 36, 39, 44, 52, 60, 76, 83, 85, 88, 116, 128, 197, 208, 212, 212, 216, 221, 223, 247, 256, 275, 276, 301], "ζ = 1/2*": [28, 35, 35, 43, 47, 50, 65, 70, 78, 84, 99, 106, 108, 120, 122, 207, 214, 216, 217, 225, 231, 240, 254, 256, 265, 269, 289], "ζ = 1": [23, 29, 31, 33, 37, 44, 46, 60, 68, 72, 86, 95, 100, 104, 124, 186, 202, 210, 213, 221, 224, 226, 247, 257, 267, 289, 295]}, "(0, 0, ζ)": {"ζ = 0": [0, 0, 0, 27, 36, 36, 39, 52, 76, 83, 84, 86, 88, 116, 128, 185, 211, 212, 213, 214, 216, 221, 223, 274, 275, 276, 301], "ζ = 1/4*": [11, 16, 27, 28, 34, 36, 43, 51, 74, 81, 84, 87, 89, 117, 128, 185, 207, 212, 213, 214, 217, 220, 228, 270, 274, 279, 301], "ζ = 1/2": [16, 26, 26, 28, 32, 37, 50, 63, 63, 77, 84, 89, 89, 117, 129, 186, 204, 212, 213, 215, 218, 220, 233, 266, 275, 280, 301]}}, "density_of_states": {"bin_width_cm-1": 20, "percent_of_modes": [0, 14, 10, 10, 8, 9, 3, 0, 0, 2, 14, 9, 8, 7, 5, 0]}, "mean_frequency_cm-1": 144, "mean_frequency_by_element_cm-1": {"Tl": 39, "Cu": 114, "Np": 101, "S": 221}, "debye_temperature_of_the_mean_frequency_K": 275, "widest_gap_cm-1": 53, "branch_groups": [{"branches": 15, "range_cm-1": [0, 130], "kinetic_energy_percent": {"Tl": 40, "Cu": 34, "Np": 17}}, {"branches": 12, "range_cm-1": [183, 301], "kinetic_energy_percent": {"S": 88}}], "zero_point_energy_meV_per_atom": 26.7, "vibrational_free_energy_meV_per_atom": {"50 K": 25, "100 K": 18, "200 K": -9, "298 K": -46, "600 K": -205, "1000 K": -475}, "vibrational_entropy_J_per_K_mol_atoms": {"50 K": 8.6, "100 K": 18.2, "200 K": 32.1, "298 K": 41.3, "600 K": 58.2, "1000 K": 70.9}, "isochoric_heat_capacity_J_per_K_mol_atoms": {"50 K": 10.7, "100 K": 17.2, "200 K": 22.3, "298 K": 23.6, "600 K": 24.6, "1000 K": 24.8}, "isochoric_specific_heat_at_298_K_J_per_g_K": 0.236, "mean_on_site_force_constant_N_per_m": {"Tl": 21, "Cu": 59, "Np": 191, "S": 99}, "rms_displacement_along_one_axis_at_298_K_Å": {"Tl": 0.17, "Cu": 0.128, "Np": 0.09, "S": 0.107}, "rms_displacement_along_one_axis_at_0_K_Å": {"Tl": 0.048, "Cu": 0.053, "Np": 0.031, "S": 0.053}, "rms_displacement_by_axis_at_298_K_Å": {"Tl": {"a": 0.174, "b": 0.169, "c": 0.168}, "Cu": {"a": 0.108, "b": 0.121, "c": 0.149}, "Np": {"a": 0.082, "b": 0.079, "c": 0.105}, "S": {"a": 0.103, "b": 0.104, "c": 0.114}}}, "structure": {"cell": {"a": 14.276, "b": 3.944, "c": 7.688, "beta": 109.43}, "sites": [["Tl", "4i", 0.1401, 0, 0.5725], ["Cu", "4i", 0.3176, 0, 0.0128], ["Np", "2a", 0, 0, 0], ["S", "4i", 0.1988, 0, 0.1675], ["S", "4i", 0.476, 0, 0.2264]], "relaxed_in": "r²SCAN", "starting_structure": "a calculated one from the Alexandria database"}, "ground_state": {"method": "r²SCAN", "program": "dft", "energy_above_hull_meV_per_atom": 0, "magnetic_order": "ferromagnetic", "kind_of_order_is_decided_in_this_method": false}, "notes_on_the_results": {"notes": ["The optical frequencies at Γ are without the shift of the longitudinal modes, which takes none above the highest.", "The zone's boundary is listed only where a wave doubles the cell. The softest mode there has 56% of its kinetic energy on Tl, 21% on Np, 12% on Cu and 11% on S, and moves the atoms mostly along b. Tl moves furthest.", "The forces are those of its calculated ferromagnetic order at 0 K.", "The remaining notes are on the crystal's structure and ground state.", "The magnetic order is undecided, since the lowest states are too close to rank with confidence.", "The gap depends on the order: in r²SCAN and on the same k-points, another state, with opposed spins and no net moment, has a gap that is 0.05 eV wider."]}, "run_times": {"this_property": ["r²SCAN single point, 86 runs (spin-polarised): from 50 s (9 atoms, 288 k-points) to 12 min (18 atoms, 144 k-points) on 16 vCPUs, summing to 8.1 h.", "PBEsol+U single point, 5 runs (9 atoms, spin-polarised): from 10 s (36 k-points, light settings) to 75 s (60 k-points) on 4 vCPUs (Intel Xeon), summing to 3.2 min.", "PBEsol+U search for the lowest filling of the orbitals, 2 runs (9 atoms, 16 k-points, spin-polarised, light settings): 5 to 60 s each on 4 vCPUs (Intel Xeon).", "PBEsol+U relaxation, 2 runs (9 atoms, spin-polarised): 30 s (200 k-points, 2 steps) and 87 s (96 k-points, 10 steps) on 16 vCPUs (AMD EPYC).", "PBEsol+U single point with band energies (9 atoms, 200 k-points, bands at 184 k-points, spin-polarised): 43 s on 16 vCPUs (Intel Xeon).", "PBEsol+U single point with band energies (9 atoms, 200 k-points, bands at 29 k-points, spin-polarised): 77 s on 4 vCPUs (Intel Xeon).", "PBEsol+U DFPT permittivity and Born charges with their ground state (9 atoms, 200 k-points, 480-point k-mesh for the field's response in a reduced basis, 672-point k-mesh for the sum of the electric susceptibility, spin-polarised): 8.2 min on 16 vCPUs (Intel Xeon).", "phonopy, phonon spectrum and thermal properties from given force constants (9 atoms): 3 s on 4 vCPUs (Intel Xeon).", "phonopy, phonon density of states from given force constants (9 atoms): 2 s on 4 vCPUs (Intel Xeon).", "phonopy, phonon dispersion from given force constants (9 atoms): 1 s on 4 vCPUs (Intel Xeon).", "Together these used 133 vCPU-hours."]}}